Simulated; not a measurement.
{"material": "amorphous SiO₂/largely crystalline HfO₂ with an oxide layer of 50% Pr and 50% Zr", "family": "dipole layers between amorphous silica and largely crystalline hafnia", "design": {"dopant": "Zr", "codopant": "Pr", "share": 50}, "added_cations_1e14_per_cm2": {"Pr": 3.63, "Zr": 3.63}, "method": "Learned potentials made this structure. NEP89 quenched the two films, and PET-MAD relaxed them, and then, with every mass set to 25 u, melted the middle of the stack at 5000 K, held it at 3200 K for 4.5 ps, cooled it to 1400 K in 9 ps and then to 100 K, and relaxed it. r²SCAN in our DFT code at 500 eV (PAW, Γ point, dipole correction) then relaxed it for up to 12 steps, towards 0.12 eV/Å. Atoms tagged 0 stayed where the potentials put them, and those tagged 2 moved as one body. The undoped stacks' and crystalline oxides' values were calculated beforehand in our DFT code, with the same PAW files. A threshold shift is the vacuum step of a blank, which is the same stack with a layer of HfO₂, less this stack's. The learned potential is poor for open 4f shells, so it melted La in place of Pr, and only the DFT relaxation tells the two apart. There Pr is trivalent, with its 4f electrons held in the core, so their levels are left out of the gap.", "check_against_measurements": "This method missed its check: for six elements, differences between mean shifts were 0.32 V off, where 0.25 was allowed and predicting no change gives 0.44. That supports a large change's direction, and not its size. The other quantities are unchecked. No measured shift was compared for Pr. No measured shift was compared for Zr.", "limits": "There is no silicon channel, gate metal or fixed charge, and the layer was put at the interface by hand. The potentials have no explicit long-range electrostatics. PET-MAD's energies favour large dipoles more than r²SCAN's do, so it probably exaggerates differences between layers. The slab's free faces can set its gap. The melt's height is fixed by an assumed volume for each oxide, which the added thickness mostly repeats.", "note": "This is one small glass. Its step scatters from glass to glass by 0.6 to 1.2 V, depending on the layer, so only the mean of many is a prediction. A state's shares are as our DFT code divides it among the atoms, and another division would give other shares.", "caution": "Some of these results are doubtful; see the notes after them.", "zero_of_the_shifts": "The blank only adds HfO₂ to HfO₂, which should shift nothing, yet its vacuum step lies 0.26 ± 0.05 V from that of the stack with no layer, for an unknown cause. So the zero of these shifts is unsure by about that much, and those from the blank were mostly more negative than the measured ones.", "threshold_shift_of_all_cells_V": {"mean": -0.477, "standard_error": 0.066, "cells": 127, "mean_from_the_stack_with_no_layer": -0.214}, "r2SCAN": {"vacuum_step_hafnia_less_silica_eV": -1.549, "slab_gap_eV": 4.053, "highest_filled_state_shares": {"O": 0.95, "Si": 0.01, "Hf": 0.02, "Pr": 0.01, "Zr": 0.01}, "lowest_empty_state_shares": {"O": 0.45, "Si": 0.0, "Hf": 0.33, "Pr": 0.18, "Zr": 0.04}, "threshold_shift_V": -0.074, "largest_force_left_eV_per_angstrom": 0.092, "dopants": {"Pr": {"effective_coordination_number": 5.58, "oxygen_bond_angstrom": 2.399, "share_of_its_oxygens_on_Si": 0.16, "share_of_its_oxygens_on_Hf": 0.68}, "Zr": {"effective_coordination_number": 4.87, "oxygen_bond_angstrom": 2.062, "share_of_its_oxygens_on_Si": 0.44, "share_of_its_oxygens_on_Hf": 0.39}}, "Si_O_Si_bridges": 44, "oxygens_on_one_Si": 8, "O_O_bonds": 0}, "structure_from_the_learned_potentials": {"cell_angstrom": [10.5, 10.5, 29.0], "elements": "O Si O Si O O O Si Si Si Si O O O O O O O Si O O O O O O O O Si Si O O O Si Si Si Si O O O O O Si O Si Si O O Si O O O Si Si Si O O Si O O O O O O O O O O Si Si O O Si O O O O Hf O Hf O Hf O O O O O O O Hf O O O O Hf O Hf Hf Hf Hf Hf O O O O O O O O Hf Hf O O O O O O O O Hf Hf O O Hf O Hf O O Hf O Hf O Hf O O Hf O Hf O Hf Hf O Hf O O Pr Pr O O O Zr Zr Pr Zr O Zr O O O O O O Pr O O O O", "tags": "1110001101110111100011001101110100101100111100011110000000010000010000011221121111111212211212212211222212111121112221121222222221121121221211221111111111111111111111", "positions_angstrom": [[5.188, 8.015, 18.207], [4.639, 0.146, 12.758], [7.03, 2.065, 10.18], [8.991, 2.382, 6.243], [5.299, 9.043, 7.142], [9.316, 6.219, 5.157], [1.737, 10.133, 13.367], [2.752, 2.534, 11.743], [4.609, 7.704, 7.725], [4.342, 5.062, 11.233], [7.303, 1.291, 11.605], [2.05, 10.342, 10.435], [9.418, 9.768, 7.505], [3.488, 1.352, 12.618], [7.285, 5.383, 9.83], [3.906, 6.612, 11.662], [4.262, 5.046, 9.612], [3.86, 3.095, 8.031], [1.38, 1.75, 6.602], [6.755, 5.609, 5.15], [4.607, 10.346, 14.337], [4.675, 7.845, 9.4], [10.026, 8.776, 5.156], [5.055, 3.831, 5.891], [5.796, 4.76, 11.836], [1.774, 4.42, 9.486], [8.08, 2.36, 7.597], [4.912, 7.841, 11.04], [0.355, 4.76, 10.208], [7.882, 10.272, 11.291], [10.437, 7.407, 7.355], [9.975, 3.447, 10.548], [5.292, 5.45, 5.823], [2.692, 6.386, 6.174], [2.646, 0.876, 9.326], [8.342, 5.941, 8.783], [6.406, 7.246, 11.426], [9.879, 5.752, 9.374], [0.071, 2.704, 6.516], [8.96, 0.892, 5.539], [3.075, 2.149, 10.228], [1.36, 9.676, 11.788], [0.661, 5.309, 11.752], [9.343, 10.209, 10.573], [9.948, 10.167, 6.006], [8.339, 5.241, 7.342], [8.464, 3.611, 5.324], [7.728, 1.406, 8.859], [9.156, 0.848, 9.429], [1.572, 8.108, 11.832], [10.389, 10.399, 11.774], [4.161, 2.634, 6.508], [5.199, 0.071, 7.657], [8.218, 5.172, 5.723], [0.951, 0.298, 6.004], [2.693, 2.35, 5.837], [10.4, 7.28, 5.724], [2.547, 5.174, 7.267], [3.906, 0.121, 8.636], [9.977, 8.888, 9.839], [8.208, 7.57, 8.624], [5.4, 6.366, 7.19], [3.919, 6.022, 5.14], [6.625, 0.3, 8.365], [1.715, 1.569, 8.166], [5.948, 1.012, 12.404], [4.995, 1.237, 6.531], [9.597, 8.398, 8.355], [3.162, 4.442, 8.595], [3.12, 7.67, 7.068], [1.366, 6.71, 5.322], [7.064, 5.7, 11.42], [5.141, 1.056, 18.19], [1.843, 9.741, 23.856], [1.844, 6.244, 23.86], [0.158, 4.496, 18.187], [4.08, 4.484, 19.736], [1.841, 2.741, 23.856], [6.615, 9.66, 18.469], [2.426, 1.165, 18.206], [3.842, 0.892, 19.738], [2.647, 4.344, 18.132], [6.531, 2.273, 16.196], [2.827, 6.28, 19.851], [7.987, 8.238, 18.025], [4.248, 4.494, 21.846], [2.885, 6.793, 17.114], [9.498, 4.499, 21.845], [2.994, 7.992, 23.432], [5.338, 9.758, 20.17], [2.862, 2.737, 20.125], [9.501, 7.991, 21.847], [0.131, 9.882, 19.951], [2.99, 0.992, 23.429], [6.769, 0.994, 22.043], [4.3, 8.122, 16.164], [0.408, 9.742, 22.327], [5.659, 6.243, 22.331], [4.042, 7.914, 19.814], [1.433, 6.176, 18.413], [9.494, 0.998, 21.844], [1.523, 4.494, 22.042], [9.534, 9.746, 23.795], [9.532, 2.746, 23.796], [0.182, 6.258, 20.159], [9.536, 6.243, 23.802], [10.387, 1.37, 18.112], [5.371, 2.739, 20.196], [1.214, 10.022, 18.002], [9.225, 4.474, 19.687], [6.773, 4.495, 22.04], [8.052, 3.989, 17.826], [0.108, 2.779, 20.254], [8.093, 9.707, 20.03], [4.244, 0.993, 21.846], [7.095, 6.243, 23.859], [4.285, 9.744, 23.804], [5.407, 6.465, 15.912], [6.576, 2.68, 18.526], [8.24, 0.994, 23.428], [0.401, 7.99, 18.138], [4.285, 6.241, 23.8], [8.244, 7.992, 23.43], [1.528, 7.993, 22.04], [2.99, 4.491, 23.43], [7.092, 2.745, 23.857], [6.775, 7.992, 22.042], [5.655, 2.744, 22.33], [7.094, 9.742, 23.857], [9.148, 0.952, 19.771], [8.3, 2.177, 12.505], [5.656, 9.742, 22.331], [8.058, 2.738, 19.997], [0.465, 10.421, 16.003], [0.405, 2.744, 22.327], [5.306, 4.275, 18.108], [8.242, 4.494, 23.43], [1.519, 0.993, 22.04], [1.401, 2.821, 18.734], [0.407, 6.244, 22.33], [2.828, 9.535, 19.472], [9.331, 8.015, 19.616], [4.25, 7.999, 21.849], [4.282, 2.743, 23.799], [8.896, 2.166, 16.262], [3.772, 4.764, 15.921], [10.066, 2.982, 14.529], [4.587, 9.274, 11.802], [2.241, 4.908, 14.333], [1.463, 8.883, 14.953], [5.029, 1.013, 16.027], [1.613, 1.775, 14.524], [9.658, 3.644, 12.508], [5.344, 6.177, 20.183], [1.811, 6.434, 13.102], [2.706, 9.404, 16.625], [3.141, 7.752, 14.494], [7.75, 0.918, 18.156], [0.502, 7.312, 14.325], [8.319, 5.234, 12.306], [5.81, 9.647, 16.501], [6.793, 6.177, 17.797], [3.525, 2.303, 15.734], [8.24, 6.207, 19.658], [3.379, 4.014, 11.964], [1.272, 2.575, 12.373]]}, "structure_after_r2SCAN": {"cell_angstrom": [10.5, 10.5, 29.0], "elements": "O Si O Si O O O Si Si Si Si O O O O O O O Si O O O O O O O O Si Si O O O Si Si Si Si O O O O O Si O Si Si O O Si O O O Si Si Si O O Si O O O O O O O O O O Si Si O O Si O O O O Hf O Hf O Hf O O O O O O O Hf O O O O Hf O Hf Hf Hf Hf Hf O O O O O O O O Hf Hf O O O O O O O O Hf Hf O O Hf O Hf O O Hf O Hf O Hf O O Hf O Hf O Hf Hf O Hf O O Pr Pr O O O Zr Zr Pr Zr O Zr O O O O O O Pr O O O O", "tags": "1110001101110111100011001101110100101100111100011110000000010000010000011221121111111212211212212211222212111121112221121222222221121121221211221111111111111111111111", "positions_angstrom": [[5.181, 8.302, 17.851], [4.63, 0.111, 12.703], [6.992, 2.033, 10.218], [8.991, 2.382, 6.243], [5.299, 9.043, 7.142], [9.316, 6.219, 5.157], [1.744, 10.15, 13.282], [2.783, 2.533, 11.684], [4.609, 7.704, 7.725], [4.348, 5.072, 11.213], [7.305, 1.283, 11.652], [2.015, 10.385, 10.396], [9.418, 9.768, 7.505], [3.533, 1.351, 12.562], [7.296, 5.372, 9.833], [3.916, 6.623, 11.632], [4.263, 5.062, 9.596], [3.86, 3.095, 8.031], [1.38, 1.75, 6.602], [6.755, 5.609, 5.15], [4.502, 10.226, 14.266], [4.686, 7.836, 9.381], [10.026, 8.776, 5.156], [5.055, 3.831, 5.891], [5.801, 4.769, 11.818], [1.776, 4.395, 9.467], [8.08, 2.36, 7.597], [4.93, 7.832, 11.004], [0.346, 4.744, 10.149], [7.86, 10.262, 11.311], [10.437, 7.407, 7.355], [9.956, 3.434, 10.466], [5.292, 5.45, 5.823], [2.692, 6.386, 6.174], [2.656, 0.891, 9.305], [8.342, 5.941, 8.783], [6.417, 7.249, 11.417], [9.885, 5.761, 9.342], [0.071, 2.704, 6.516], [8.96, 0.892, 5.539], [3.152, 2.149, 10.187], [1.331, 9.704, 11.727], [0.628, 5.297, 11.686], [9.31, 10.205, 10.568], [9.948, 10.167, 6.006], [8.339, 5.241, 7.342], [8.464, 3.611, 5.324], [7.707, 1.418, 8.871], [9.128, 0.848, 9.435], [1.534, 8.135, 11.691], [10.358, 10.41, 11.758], [4.161, 2.634, 6.508], [5.199, 0.071, 7.657], [8.218, 5.172, 5.723], [0.951, 0.298, 6.004], [2.693, 2.35, 5.837], [10.4, 7.28, 5.724], [2.547, 5.174, 7.267], [3.906, 0.121, 8.636], [9.953, 8.889, 9.842], [8.208, 7.57, 8.624], [5.4, 6.366, 7.19], [3.919, 6.022, 5.14], [6.625, 0.3, 8.365], [1.715, 1.569, 8.166], [5.993, 0.98, 12.55], [4.995, 1.237, 6.531], [9.597, 8.398, 8.355], [3.162, 4.442, 8.595], [3.12, 7.67, 7.068], [1.366, 6.71, 5.322], [7.075, 5.704, 11.418], [5.152, 1.323, 17.843], [1.86, 9.995, 23.521], [1.861, 6.497, 23.526], [0.172, 4.73, 17.848], [4.077, 4.75, 19.414], [1.858, 2.995, 23.522], [6.671, 9.891, 18.16], [2.443, 1.426, 17.89], [3.873, 1.167, 19.41], [2.672, 4.581, 17.808], [6.599, 2.567, 15.912], [2.844, 6.551, 19.496], [8.022, 8.456, 17.719], [4.265, 4.748, 21.512], [2.887, 7.007, 16.765], [9.515, 4.753, 21.511], [3.011, 8.246, 23.097], [5.37, 10.017, 19.84], [2.873, 3.001, 19.813], [9.518, 8.245, 21.512], [0.162, 10.138, 19.637], [3.008, 1.246, 23.094], [6.786, 1.248, 21.708], [4.39, 8.426, 15.764], [0.425, 9.995, 21.992], [5.676, 6.497, 21.996], [4.052, 8.186, 19.475], [1.457, 6.413, 18.043], [9.512, 1.252, 21.509], [1.54, 4.748, 21.707], [9.551, 9.999, 23.46], [9.549, 3.0, 23.462], [0.208, 6.506, 19.816], [9.553, 6.497, 23.468], [10.394, 1.656, 17.807], [5.375, 2.975, 19.867], [1.257, 10.261, 17.754], [9.244, 4.736, 19.357], [6.79, 4.749, 21.706], [8.052, 4.294, 17.547], [0.123, 3.041, 19.935], [8.137, 9.944, 19.719], [4.261, 1.247, 21.512], [7.112, 6.497, 23.525], [4.302, 9.998, 23.47], [5.447, 6.745, 15.587], [6.59, 2.942, 18.22], [8.257, 1.248, 23.094], [0.444, 8.239, 17.8], [4.302, 6.495, 23.465], [8.261, 8.246, 23.096], [1.545, 8.247, 21.706], [3.008, 4.745, 23.096], [7.109, 2.999, 23.523], [6.792, 8.246, 21.708], [5.672, 2.998, 21.996], [7.111, 9.996, 23.522], [9.163, 1.208, 19.458], [8.317, 2.175, 12.529], [5.673, 9.996, 21.997], [8.071, 2.994, 19.686], [0.493, 10.587, 15.798], [0.422, 2.998, 21.993], [5.307, 4.527, 17.798], [8.259, 4.748, 23.095], [1.536, 1.246, 21.705], [1.418, 3.076, 18.425], [0.424, 6.498, 21.996], [2.854, 9.813, 19.205], [9.362, 8.244, 19.287], [4.267, 8.253, 21.515], [4.299, 2.997, 23.464], [8.925, 2.494, 16.059], [3.838, 4.997, 15.683], [10.236, 3.138, 14.384], [4.621, 9.294, 11.704], [2.223, 4.997, 14.182], [1.411, 8.916, 14.88], [5.158, 1.253, 15.727], [1.684, 1.798, 14.426], [9.698, 3.661, 12.432], [5.367, 6.439, 19.823], [1.749, 6.512, 13.012], [2.754, 9.581, 16.415], [3.067, 7.853, 14.248], [7.758, 1.17, 17.877], [0.434, 7.36, 14.242], [8.32, 5.245, 12.316], [5.982, 9.919, 16.196], [6.755, 6.443, 17.548], [3.647, 2.502, 15.433], [8.259, 6.463, 19.376], [3.402, 4.008, 11.927], [1.292, 2.54, 12.259]]}, "notes_on_the_results": {"known_limit": "Where our DFT code holds a lanthanide's 4f shell in the core, it uses pslibrary's PAW files with an added f projector. That projector was set by agreement with VASP, so a repeat in VASP isn't wholly independent. "}, "run_times": ["melt and quench of 2 cells with the learned potential PET-MAD, 64 runs (166 atoms): 2,256 to 5,454 s each on 4 vCPUs (AMD EPYC, Intel Xeon).", "r²SCAN relaxation in our DFT code, 128 runs (166 atoms): 138 to 1,035 s each on 16 vCPUs (AMD EPYC, Intel Xeon).", "HSE06 single point in our DFT code, 4 runs (166 atoms): 427 to 1,024 s each on 16 vCPUs (AMD EPYC, Intel Xeon)."]}